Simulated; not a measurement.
{"formula": "Sc8Fe2In", "space_group": "Imm2", "property": "altermagnetism and spin splitting", "method": {"name": "r²SCAN", "program": "dft", "known_error": "Its classing of a given order agreed with a second analysis for all 137 antiferromagnets in our tests, so it is as sure as the calculated order and structure."}, "notes": ["In the calculated order, spins are opposed in half of the Fe–Fe pairs at 4.77 Å and in all at 4.85 Å. The real crystal's pattern can be another.", "The remaining notes are on the crystal's structure and ground state.", "r²SCAN puts the magnetic metals Cr, Fe and Co too low in energy beside many of their compounds, so one that has been made can seem unstable, most of all where that element is among its competing phases.", "r²SCAN can give a metal moments that are too large, or that the real one lacks, and can choose the wrong order."], "caution": "The crystal's structure or ground state is in some doubt; see the notes after the results.", "values": {"is_altermagnet": false, "largest_spin_moment_within_a_sphere_μB": 2.11, "best_other_order_less_best_altermagnet_meV_per_magnetic_atom": -14}, "structure": {"cell": {"a": 4.903, "b": 14.682, "c": 6.481}, "sites": [["Sc", "2a", 0, 0, 0], ["Sc", "2b", 0, 0.5, 0.2392], ["Sc", "4d", 0, 0.1716, 0.6587], ["Sc", "4d", 0, 0.208, 0.1208], ["Sc", "4d", 0, 0.3863, 0.8001], ["Fe", "4d", 0, 0.3348, 0.4236], ["In", "2a", 0, 0, 0.4418]], "relaxed_in": "r²SCAN", "starting_structure": "a calculated one from the Alexandria database"}, "ground_state": {"method": "r²SCAN", "program": "dft", "energy_above_hull_meV_per_atom": 109, "magnetic_order": "antiferromagnetic"}, "notes_on_the_results": {"notes": ["It isn't an altermagnet, since a translation takes one spin's atoms to the other's, which makes the two spins' bands the same at every k-point. Of the orders that were searched, the best altermagnet lies 14 meV per Fe higher. That compares the best order of each sort on the structure and k-points of the search's rougher runs, and so leaves out what each gains by relaxing.", "The remaining notes are on the crystal's structure and ground state.", "In its magnetic order, a distortion shifts atoms by up to 0.08 Å, which is averaged out in the structure that is given."]}}